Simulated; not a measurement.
{"series": "Ir through sheets with a six-atom hole (one ring) whose 6 rim atoms each carry one H", "what_changes": "the sheet", "about": "These values are gathered from the members' own records, and the series may have further members that aren't given here. A pair of members is compared in the methods that have both. The methods disagree on it if two put it in opposite orders, each by more than any stated margin, and it's otherwise too close to tell if one is within that margin. Signs are counted likewise. A percentage is null where the mean size is within the margin. Agreement between methods doesn't show that they're right.", "quantities": [{"quantity": "the barrier for one neutral atom to pass through, from where it lands on the upper face (0 where it falls into the opening; a low one can hide a deep trap, as it leaves out the energy to get away), in eV", "methods_and_checks": ["Plane-wave PAW DFT in our DFT code, on a neutral, free-standing sheet. r²SCAN+rVV10 (in TaS₂ and NbS₂, rev-vdW-DF2) relaxed the minima and paths, which the learned potential PET-MAD-S 1.6 proposed, and the other functionals are single points at its structures. The barriers are unchecked, as we found no measured one for a metal's passage through a known opening. Against related measurements, mostly on supported sheets or bulk crystals, r²SCAN+rVV10 missed two of our marks. Taking a top under the free atom's energy plus 0.3 eV as passable, it gave 4 of 5 reported outcomes (3 of them inferred with DFT's help), but not the only one that was blocked, Au at bilayer silica. For K on graphene it gave a binding 46% (0.46 eV) stronger, and a height just over 7% lower, than those on graphite, against marks of 25% and 7%. It met our marks on 6 bond lengths in graphene's holes (1.2% off on average; 4 are EXAFS fits of N-doped carbon powders) and on adatoms' sites and magnetism (5 of 6 right, but not Co's site). The search can miss a lower path or minimum. A second one, with other random starts and twice the effort, moved 5 of 58 random cases' barriers by over 0.1 eV: one down by 0.4 eV (53%), and four up by 8 to 14%. Another learned potential led DFT to a barrier over 0.1 eV lower in 2 of 27 (by 4 to 5%), and to such a deeper minimum in 1 of 28 (by 7% of its binding). Cells about twice as large moved 10 barriers by 0.05 eV on average (1.5% of their mean, but 45% of the smallest), and their binding energies by up to 7%, though the cases that depend most on the k-mesh weren't among them. In 4 cases VASP, on the same structures, differed by up to 0.02 eV in the barrier (at most 8%) and up to 0.13 eV in the binding energy (29% of that one)."], "members": [{"member": "graphene", "note": "A trap lies on the path, out of which the atom has to climb about 1.8 eV in r²SCAN+rVV10, more than the barrier from above. In r²SCAN+rVV10 the opening holds the atom 0.8 eV more tightly than the perfect sheet does, so getting away costs more than passing.", "r²SCAN+rVV10": 0.41, "HSE06+rVV10": 0.43, "rev-vdW-DF2": 0.38, "RPBE": 0.41}, {"member": "monolayer h-BN", "note": "A trap lies on the path, out of which the atom has to climb about 2.3 eV in r²SCAN+rVV10, more than the barrier from above. A negative barrier means that those single points put the top's structure under the landing's, so that they show no barrier at that structure. In r²SCAN+rVV10 the cell's moment is 3 μB at the upper landing and 1 at the top, so the barrier assumes that the spin changes freely on the way. In r²SCAN+rVV10 the opening holds the atom 0.3 eV more tightly than the perfect sheet does, so getting away costs more than passing. The top is a crossing of two electronic states, and not a smooth saddle. Other functionals would put that crossing elsewhere, so their single points there are probably too low.", "r²SCAN+rVV10": 0.01, "HSE06+rVV10": -0.1, "rev-vdW-DF2": -0.25, "RPBE": -0.21}], "agreement": {"margin": 0.1, "all methods": {"on_each_member's_sign": {"agree": 1, "disagree": 0, "too_close_to_tell": 1}, "on_each_pair's_order": {"agree": 1, "disagree": 0}}, "HSE06+rVV10 against r²SCAN+rVV10": {"on_each_member's_sign": {"agree": 1, "disagree": 0, "too_close_to_tell": 1}, "on_each_pair's_order": {"agree": 1, "disagree": 0}, "mean_difference": -0.045, "mean_absolute_difference_as_percent_of_the_mean_size": 31.0, "mean_absolute_difference_in_changes_between_members_as_percent_of_their_mean_size": 32.5}, "rev-vdW-DF2 against r²SCAN+rVV10": {"on_each_member's_sign": {"agree": 1, "disagree": 0, "too_close_to_tell": 1}, "on_each_pair's_order": {"agree": 1, "disagree": 0}, "mean_difference": -0.145, "mean_absolute_difference_as_percent_of_the_mean_size": 69.0, "mean_absolute_difference_in_changes_between_members_as_percent_of_their_mean_size": 57.5}, "RPBE against r²SCAN+rVV10": {"on_each_member's_sign": {"agree": 1, "disagree": 0, "too_close_to_tell": 1}, "on_each_pair's_order": {"agree": 1, "disagree": 0}, "mean_difference": -0.11, "mean_absolute_difference_as_percent_of_the_mean_size": 52.4, "mean_absolute_difference_in_changes_between_members_as_percent_of_their_mean_size": 55.0}}}, {"quantity": "the atom's binding energy in the deepest minimum that was found at the opening with the sheet's atoms in their places, from the free atom (positive where it binds), in eV", "methods_and_checks": ["Plane-wave PAW DFT in our DFT code, on a neutral, free-standing sheet. r²SCAN+rVV10 (in TaS₂ and NbS₂, rev-vdW-DF2) relaxed the minima and paths, which the learned potential PET-MAD-S 1.6 proposed, and the other functionals are single points at its structures. The barriers are unchecked, as we found no measured one for a metal's passage through a known opening. Against related measurements, mostly on supported sheets or bulk crystals, r²SCAN+rVV10 missed two of our marks. Taking a top under the free atom's energy plus 0.3 eV as passable, it gave 4 of 5 reported outcomes (3 of them inferred with DFT's help), but not the only one that was blocked, Au at bilayer silica. For K on graphene it gave a binding 46% (0.46 eV) stronger, and a height just over 7% lower, than those on graphite, against marks of 25% and 7%. It met our marks on 6 bond lengths in graphene's holes (1.2% off on average; 4 are EXAFS fits of N-doped carbon powders) and on adatoms' sites and magnetism (5 of 6 right, but not Co's site). The search can miss a lower path or minimum. A second one, with other random starts and twice the effort, moved 5 of 58 random cases' barriers by over 0.1 eV: one down by 0.4 eV (53%), and four up by 8 to 14%. Another learned potential led DFT to a barrier over 0.1 eV lower in 2 of 27 (by 4 to 5%), and to such a deeper minimum in 1 of 28 (by 7% of its binding). Cells about twice as large moved 10 barriers by 0.05 eV on average (1.5% of their mean, but 45% of the smallest), and their binding energies by up to 7%, though the cases that depend most on the k-mesh weren't among them. In 4 cases VASP, on the same structures, differed by up to 0.02 eV in the barrier (at most 8%) and up to 0.13 eV in the binding energy (29% of that one)."], "members": [{"member": "graphene", "note": "In r²SCAN+rVV10 a minimum with an atom of the sheet out of its place lies 1.14 eV deeper.", "r²SCAN+rVV10": 2.04, "HSE06+rVV10": 1.85, "rev-vdW-DF2": 2.38, "RPBE": 1.55}, {"member": "monolayer h-BN", "note": "In r²SCAN+rVV10 a minimum with an atom of the sheet out of its place lies 2.34 eV deeper. The top is a crossing of two electronic states, and not a smooth saddle. Other functionals would put that crossing elsewhere, so their single points there are probably too low.", "r²SCAN+rVV10": 1.38, "HSE06+rVV10": 1.14, "rev-vdW-DF2": 1.31, "RPBE": 0.64}], "agreement": {"margin": 0.1, "all methods": {"on_each_member's_sign": {"agree": 2, "disagree": 0}, "on_each_pair's_order": {"agree": 1, "disagree": 0}}, "HSE06+rVV10 against r²SCAN+rVV10": {"on_each_member's_sign": {"agree": 2, "disagree": 0}, "on_each_pair's_order": {"agree": 1, "disagree": 0}, "mean_difference": -0.215, "mean_absolute_difference_as_percent_of_the_mean_size": 12.6, "mean_absolute_difference_in_changes_between_members_as_percent_of_their_mean_size": 7.6}, "rev-vdW-DF2 against r²SCAN+rVV10": {"on_each_member's_sign": {"agree": 2, "disagree": 0}, "on_each_pair's_order": {"agree": 1, "disagree": 0}, "mean_difference": 0.135, "mean_absolute_difference_as_percent_of_the_mean_size": 12.0, "mean_absolute_difference_in_changes_between_members_as_percent_of_their_mean_size": 62.1}, "RPBE against r²SCAN+rVV10": {"on_each_member's_sign": {"agree": 2, "disagree": 0}, "on_each_pair's_order": {"agree": 1, "disagree": 0}, "mean_difference": -0.615, "mean_absolute_difference_as_percent_of_the_mean_size": 36.0, "mean_absolute_difference_in_changes_between_members_as_percent_of_their_mean_size": 37.9}}}]}